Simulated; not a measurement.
{"formula": "Li2Pb3HfS6", "space_group": "C2/m", "property": "relaxed structure and formation energy", "method": {"name": "r²SCAN", "program": "dft", "known_error": "On compounds other than oxides and halides in our tests, it missed measured formation enthalpies by 0.06 eV per atom and volumes by 1.6% on average. Its competing phases and elements may have used any of our builds. Put on one zero, their energies agreed within 0.13 meV per atom in nine of ten, but about one magnetic run in fifty ended in another state."}, "notes": ["A learned potential took the relaxation's first steps, and DFT finished it. No distortion of lower symmetry was looked for, except any that an order of spins or orbitals brings, so the crystal may be unstable against one.", "The values with spin–orbit coupling rest on a further run, with no atom moved. All the others leave it out. In our tests on four compounds of Pb, formation energies lay 0.12 eV per atom below measured enthalpies on average without the coupling, and 0.03 below with it.", "The hull is built from a list of measured and predicted phases of these elements, in the same method. Most of those were relaxed by a learned potential and then loosely by DFT, which in a few left the potential's cell as it was.", "In our tests the cohesive energies of 22 transition metals missed by 0.4 eV per atom on average, and a compound carries its elements' errors in proportion.", "Without spin–orbit coupling, which lowers free atoms of Tl, Pb, Bi and Po, the cohesive energy is too high.", "A label such as Pb1 counts that element's sites, in the structure's order.", "The formation energy is relative to bcc Li, fcc Pb, hcp Hf and orthorhombic S₈.", "Our list of phases has no other structure of this formula, so none was compared.", "Without spin–orbit coupling, the gap in r²SCAN of a compound of Pb, Bi or Po can be far wider than the real one, as it is in PbTe and Bi₂Te₃.", "With spin–orbit coupling a gap in r²SCAN is usually too narrow, so it needn't be nearer the real one than the gap without."], "values": {"formation_energy_eV_per_atom": -1.142, "energy_above_hull_meV_per_atom": 60, "cohesive_energy_eV_per_atom": 4.12, "band_gap_eV": 1.62, "gap_is_direct": false, "least_direct_gap_eV": 1.94, "density_g_per_cm3": 6.16, "volume_Å3_per_atom": 22.61, "magnetic_order": "none", "formation_energy_with_spin_orbit_eV_per_atom": -1.079, "band_gap_with_spin_orbit_eV": 1.32, "least_direct_gap_with_spin_orbit_eV": 1.49, "dimensions_of_bonding": 3, "is_polar": false, "nearest_neighbours_Å": {"Hf–S": 2.56, "Li–S": 2.64, "Pb–S": 2.83}, "neighbours": {"Li": "6 S (2 at 2.64, 2 at 2.69 and 2 at 3.03 Å) [LiS₆ octahedron, uneven bonds, angles 77 to 102°]", "Pb1": "6 S (4 at 2.94 and 2 at 2.98 Å) [PbS₆ octahedron, angles 77 to 103°]", "Pb2": "6 S (2 at 2.83, 2 at 2.93 and 2 at 3.14 Å) [PbS₆ octahedron, uneven bonds, angles 80 to 99°]", "Hf": "6 S (4 at 2.56 and 2 at 2.59 Å) [HfS₆ octahedron]", "S1": "1 Hf at 2.59 Å, 3 Pb (2 at 2.83 and 1 at 2.98 Å) and 2 Li at 3.03 Å", "S2": "1 Hf at 2.56 Å, 2 Li at 2.64 and 2.69 Å and 3 Pb (1 at 2.93, 1 at 2.94 and 1 at 3.14 Å)"}, "shortest_distances_of_other_pairs_Å": {"Li–Hf": 3.77, "Li–Li": 3.77, "Li–Pb": 3.9, "Pb–Pb": 3.96}, "lowest_mixture_of_other_formulas": [{"formula": "PbS", "space_group": "Fm-3m", "share_of_atoms": 0.5, "formation_energy_eV_per_atom": -0.666, "structure_is_from": "the Materials Project"}, {"formula": "Li2HfS3", "space_group": "C2/m", "share_of_atoms": 0.5, "formation_energy_eV_per_atom": -1.739, "structure_is_from": "Alexandria"}], "energy_above_that_mixture_meV_per_atom": 60}, "structure": {"cell": {"a": 6.865, "b": 11.946, "c": 6.944, "beta": 107.63}, "sites": [["Li", "4g", 0, 0.1844, 0], ["Pb", "2c", 0, 0, 0.5], ["Pb", "4h", 0, 0.3328, 0.5], ["Hf", "2b", 0, 0.5, 0], ["S", "4i", 0.2724, 0, 0.2371], ["S", "8j", 0.2306, 0.3465, 0.2079]], "relaxed_in": "r²SCAN", "before_relaxation": {"source": "a calculated one from the Alexandria database", "space_group": "C2/m", "cell": {"a": 6.885, "b": 11.984, "c": 6.962, "beta": 107.78}, "sites": [["Li", "4g", 0, 0.1835, 0], ["Pb", "2c", 0, 0, 0.5], ["Pb", "4h", 0, 0.333, 0.5], ["Hf", "2b", 0, 0.5, 0], ["S", "4i", 0.2706, 0, 0.2338], ["S", "8j", 0.2306, 0.3461, 0.2076]]}}, "notes_on_the_results": {"notes": ["Through its 6 S, Li shares edges with 3 Li, 6 Pb and 3 Hf, and corners with 6 Pb. Through its 6 S, each Pb shares edges with 4 Li, 6 Pb and 2 Hf, and corners with 4 Li and 2 Hf. Through its 6 S, Hf shares edges with 6 Li and 6 Pb, and corners with 6 Pb.", "No moments survive from a start with parallel spins.", "The band gap is indirect, from the zone-boundary point k = (0, 0, 0.5) to a point near k = (0.36, 0.88, −0.39). The least direct gap lies at the zone-boundary point k = (0, 0, 0.5). Here k is in the reciprocal axes of the conventional cell."]}, "run_times": {"relaxation_and_ground_state": ["The learned potential PET-MAD, first guess at the structure, which DFT may not use (12 atoms): 8 s on 4 vCPUs (AMD EPYC).", "r²SCAN single point, 3 runs (12 atoms): from 7 s (3×3×3 k-mesh) to 22 s (160 k-points) on 4 vCPUs (Intel Xeon), summing to 49 s.", "r²SCAN relaxation (12 atoms, 36 k-points, 6 steps): 18 s on 4 vCPUs (Intel Xeon).", "r²SCAN single point with band energies (12 atoms, 36 k-points, bands at 64 k-points): 13 s on 16 vCPUs (Intel Xeon).", "r²SCAN single point with band energies, 2 runs (12 atoms, 36 k-points): 11 s (bands at 15 k-points) and 13 s (bands at 28 k-points) on 4 vCPUs (Intel Xeon).", "r²SCAN+SOC single point with band energies, 2 runs (12 atoms, 3×3×3 k-mesh): 10 s (with a search for the band edges over many further k-points) and 12 s (bands at 10 k-points) on 16 vCPUs (Intel Xeon).", "Together these used 16 vCPU-minutes."]}}